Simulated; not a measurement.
{"formula": "AgCuGa2Te2Se2", "space_group": "C2", "property": "point defect", "of": {"defect": "Sr on Ag's site"}, "method": {"name": "DD-RSH-CAM supercell at one k-point, with the atoms held where r²SCAN+rVV10 left them after a search in PBEsol, and corrected for its size", "program": "VASP 6.6.1, with our DFT code for the band gap and the permittivities, and pydefect 0.10.1 for the correction", "known_error": "Seventeen donors' levels were 0.19 eV from measured ones on average, but the six deeper than 0.1 eV were 0.4 off and the worst 1.7."}, "notes": ["Charges from +1 to −1 were calculated, in a supercell of 48 atoms whose images lie 11.1 Å apart. There, at one mean-value k-point, away from Γ, VASP relaxed eleven defect structures with PBEsol, and then, with r²SCAN+rVV10, the best at each charge that the defect held. A relaxation stops, often at its first step in the second functional, once it is predicted to gain under 4 meV more in the first or 8 meV in the second, and that gain is counted. One that runs out of steps may have up to 50 meV left. The size correction (after Kumagai and Oba) uses a static permittivity of 12.0 to 12.6 by axis.", "Only the nearest neighbours are listed, so longer bonds may be left out.", "A shallow level's depth isn't the hybrid's own, since the model takes its mass and permittivity from the study in r²SCAN.", "The remaining notes are on the crystal's structure and ground state.", "r²SCAN+rVV10 puts Cu's and Ag's filled d levels too high, so such a compound's gap is typically 0.6 to 1.1 eV too narrow, and can close.", "With spin–orbit coupling a gap in r²SCAN+rVV10 is usually too narrow, so it needn't be nearer the real one than the gap without."], "caution": "Some of these results are doubtful; see the notes after them.", "structure": {"cell": {"a": 8.38, "b": 11.56, "c": 5.911, "beta": 134.21}, "sites": [["Ag", "2a", 0, 0, 0], ["Cu", "2b", 0, 0.7792, 0.5], ["Ga", "2a", 0, 0.5096, 0], ["Ga", "2b", 0, 0.2717, 0.5], ["Te", "4c", 0.2378, 0.6477, 0.9853], ["Se", "4c", 0.2315, 0.3855, 0.466]], "relaxed_in": "r²SCAN+rVV10", "starting_structure": "a calculated one from the Materials Project"}, "values": {"host_band_gap_eV": 1.53, "stable_charges": [1, 0], "transition_levels": [{"charges": "+1/0", "above_valence_band_eV": 1.53, "below_conduction_band_eV": 0.0, "kind": "shallow donor"}]}, "ground_state": {"method": "r²SCAN+rVV10", "program": "our DFT code", "energy_above_hull_meV_per_atom": 34, "magnetic_order": "none"}, "notes_on_the_results": {"notes": ["VASP then ran DD-RSH-CAM on three of the defect's structures and on the perfect cell, with the atoms held. Those are the states that were stable in r²SCAN or might become so, and the hybrid hasn't tested any other charge. The valence-band top is the perfect cell's highest level, moved by r²SCAN's step from its k-point to the true top, and the gap of 1.5 eV is DD-RSH-CAM's by our DFT code. These values leave out spin–orbit coupling, which narrows the ground state's gap by 0.12 eV. DD-RSH-CAM's share of exact exchange falls from 100% at short range to 10% at long range, which is the inverse of the crystal's electronic permittivity, and is half way between at 0.4 Å. In our tests DD-RSH-CAM gives Cu₂O its measured gap, but makes those of CuCl, CuBr and CuI 0.5 to 0.8 eV too wide.", "As the Fermi level rises through the gap, the defect's charge goes from +1 to 0. (+1/0) is shallow: no deeper state of its electron was found, and a hydrogen-like model with a calculated band mass of 0.11 free-electron masses binds it by under 0.01 eV. No negative state was found to be stable in the gap (though the crossing (+1/−1) lies only 0.09 eV inside the conduction band).", "Counting from the valence-band top, the study from r²SCAN+rVV10's energies, in HSE06's gap of 1.2 eV, has (+1/0) shallow, under 0.01 eV from the conduction-band bottom by a hydrogen-like model.", "At a charge of +1, it has 2 Se at 2.84 Å and 2 Te at 3.20 Å, where Ag had 2 Se at 2.62 Å and 2 Te at 2.74 Å, and lies 0.8 Å off the site.", "At a charge of −1 at least one starting structure didn't settle, or rearranged the whole cell, and is left out."]}, "run_times": {"this_property": ["Our DFT code, r²SCAN DFPT permittivity and Born charges with their ground state (8 atoms, 200 k-points, further k-points of its own for the field's response): 1.9 min on 16 vCPUs (AMD EPYC).", "Our DFT code, RPA@r²SCAN dielectric matrix at one q-point with its ground state (8 atoms, 4 k-points, 856 empty bands, 150 eV screening cutoff): 40 s on 16 vCPUs (Intel Xeon).", "Our DFT code, DD-RSH-CAM single point (8 atoms, 75 k-points): 2.1 min on 16 vCPUs (Intel Xeon).", "Our DFT code, DD-RSH-CAM's screened stand-in single point with band energies (8 atoms, 75 k-points, bands at 2 k-points): 1.8 min on 16 vCPUs (Intel Xeon).", "Our DFT code, r²SCAN single point, 2 runs (8 atoms): 11 s (48 k-points) and 45 s (200 k-points) on 4 vCPUs (Intel Xeon).", "Our DFT code, r²SCAN single point with band energies, 3 runs (8 atoms): from 13 s (112 k-points, bands at 4 k-points) to 39 s (120 k-points, bands at 180 k-points) on 4 vCPUs, summing to 75 s.", "Our DFT code, HSE06 single point with band energies (8 atoms, 75 k-points, bands at 2 k-points): 1.9 min on 16 vCPUs (Intel Xeon 6975P-C).", "Our DFT code, r²SCAN DFPT Γ-point phonons, permittivity and Born charges with their ground state (8 atoms, 200 k-points, further k-points of its own for the field's response): 2.9 min on 16 vCPUs (AMD EPYC).", "pydefect, finite-size charge corrections, 12 runs: 1 to 2 s each on 4 vCPUs (AMD EPYC), summing to 19 s.", "Its runs, timed or not, include those on the perfect crystal, and the semilocal search for the defect's structures."]}}